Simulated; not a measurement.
{"formula": "AgNb3O8", "space_group": "Ibam", "property": "Bader charges", "method": {"name": "r²SCAN, with Bader's analysis of the density", "program": "our DFT code", "known_error": "In our tests on over 100 crystals, our DFT code's and VASP's mean charges of an element differed by 0.01 e in the median, and by about 0.3 e at most, in perchlorates, where our DFT code's match a calculation with all the electrons."}, "notes": ["Sites are numbered by element in the order of the structure's list, and are given only where an element's atoms differ by 0.05 e or more.", "A Bader charge is not an oxidation state: in a salt it's usually smaller, and in an alloy it also counts how the atoms share the space.", "Our own script averages the atoms' charges, and gives any maximum of the density on a bond between two like atoms of a non-metal or metalloid to those atoms.", "The remaining notes are on the crystal's structure and ground state.", "The measured crystal that matches it was made under high pressure, and may be only metastable at normal pressure.", "A real form can lie above another if it is made at high pressure or temperature. DFT can also misrank two forms, as r²SCAN puts rutile above anatase, and hcp Co above bcc.", "r²SCAN puts Cu's and Ag's filled d levels too high, so such a compound's gap is typically 0.8 to 1.5 eV too narrow, and can close."], "values": {"mean_charges_e": {"Ag": 0.75, "Nb": 2.88, "O": -1.17}, "charges_of_unlike_sites_e": {"O1": -1.15, "O2": -1.15, "O3": -1.2}, "mean_basin_volumes_Å3": {"Ag": 17.3, "Nb": 8.9, "O": 11.4}}, "structure": {"cell": {"a": 7.396, "b": 10.359, "c": 7.048}, "sites": [["Ag", "4a", 0, 0, 0.25], ["Nb", "4b", 0.5, 0, 0.25], ["Nb", "8j", 0.2453, 0.2338, 0], ["O", "8j", 0.0124, 0.1684, 0], ["O", "8j", 0.1097, 0.5744, 0], ["O", "16k", 0.1924, 0.3581, 0.1994]], "relaxed_in": "r²SCAN", "starting_structure": "a measured one from the Crystallography Open Database"}, "ground_state": {"method": "r²SCAN", "program": "our DFT code", "energy_above_hull_meV_per_atom": 9, "magnetic_order": "none"}, "notes_on_the_results": {"notes": ["The remaining notes are on the crystal's structure and ground state.", "The crystal lies 9 meV per atom above another structure of this formula, one built by analogy with a form of AgTa₃O₈, in space group P2_1/c."]}, "run_times": {"this_property": ["Our DFT code, r²SCAN single point with Bader charges (24 atoms, 144 k-points): 33 s on 4 vCPUs (AMD EPYC)."]}}